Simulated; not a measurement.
{"formula": "Li4RuSiO6", "space_group": "C2", "property": "effective masses", "method": {"name": "r²SCAN without spin–orbit coupling or phonons, as the bare bands' conductivity masses, averaged over each edge's carriers at 300 K", "program": "The DFT code and BoltzTraP2 26.3.1"}, "notes": ["A carrier's mass is the harmonic mean over directions.", "The distance to the next band is the least at one k-point, among the states within 0.1 eV of the edge.", "A density-of-states mass is that of one band with both spins which would hold as many carriers.", "The moments are held in their order, which a real crystal may have lost at 300 K. Another order, even of nearly the same energy, can halve or double a heavy mass.", "Coordinates of k are in the reciprocal axes of the conventional cell.", "The remaining notes are on the crystal's structure and ground state.", "r²SCAN can choose the wrong magnetic order, or give one to a crystal that really has none."], "caution": "Some of these results are doubtful; see the notes after them.", "structure": {"cell": {"a": 4.973, "b": 8.613, "c": 4.993, "beta": 109.73}, "sites": [["Li", "2a", 0, 0, 0], ["Li", "2a", 0, 0.3273, 0], ["Li", "2a", 0, 0.6552, 0], ["Li", "2b", 0, 0.1624, 0.5], ["Ru", "2b", 0, 0.8289, 0.5], ["Si", "2b", 0, 0.4949, 0.5], ["O", "4c", 0.2131, 0.647, 0.7222], ["O", "4c", 0.2237, 0.4894, 0.284], ["O", "4c", 0.2322, 0.35, 0.721]], "relaxed_in": "r²SCAN", "starting_structure": "a calculated one from the Open Quantum Materials Database"}, "values": {"electron_mass_mₑ": 5.6, "electron_masses_by_direction_mₑ": {"at 2° from the normal to the bc plane": 4.0, "at 2° from c": 6.9, "along b": 7.2}, "electron_density_of_states_mass_mₑ": 5.8, "effective_density_of_conduction_states_at_300_K_per_cm3": 3.5e+20, "conduction_bottom_at": "near k = (0.65, 0.02, −0.4)", "distance_to_the_next_conduction_band_of_its_spin_eV": 0.1, "distance_to_the_conduction_bottom_of_the_other_spin_eV": 2.25, "hole_mass_mₑ": 4.2, "hole_masses_by_direction_mₑ": {"along a": 3.4, "along b": 3.6, "normal to the ab plane": 6.7}, "hole_density_of_states_mass_mₑ": 3.7, "effective_density_of_valence_states_at_300_K_per_cm3": 1.8e+20, "valence_top_at": "near k = (0.6, 0, 0.03)", "distance_to_the_next_valence_band_of_its_spin_eV": 2.3, "distance_to_the_valence_top_of_the_other_spin_eV": 0.65}, "ground_state": {"method": "r²SCAN", "program": "dft", "energy_above_hull_meV_per_atom": 55, "magnetic_order": "ferromagnetic", "kind_of_order_is_decided_in_this_method": false}, "notes_on_the_results": {"notes": ["The gap of these bands, 0.40 eV, is well under HSE06's, 1.93, but HSE06 can overstate the gaps of such compounds, so either may be the nearer.", "The real crystal may be a metal, without these band edges.", "The remaining notes are on the crystal's structure and ground state.", "The magnetic order is undecided, since the lowest states are too close to rank with confidence.", "The gap depends on the order: in r²SCAN and on the same k-points, another state, with opposed spins and no net moment, has a gap that is 0.14 eV wider.", "Without a U, the gap in r²SCAN of a compound with moments on an open d shell can be several times too narrow.", "The ground state leaves out spin–orbit coupling, which is strong on Ru, and can change or remove the moments, and with them the order and any gap."], "on_the_method": {"known_error": "We have no test on magnets or on bands as narrow as its electrons' and holes', whose masses depend strongly on the functional, and whose real carriers often hop as small polarons."}}, "run_times": {"this_property": ["r²SCAN single point with band energies, 6 runs (12 atoms, 8×8×8 k-mesh, spin-polarised): from 22 s (bands at 2 k-points) to 62 s (bands at 320 k-points) on 16 vCPUs (Intel Xeon), summing to 3.8 min.", "BoltzTraP2, band interpolation and Boltzmann transport (12 atoms, 3 bands, 416 irreducible k-points): 12 s on 4 vCPUs (AMD EPYC).", "Together these used 62 vCPU-minutes."]}}